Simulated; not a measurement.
{"formula": "SrMg2Au2Sn2", "space_group": "R-3m", "property": "relaxed structure and formation energy", "method": {"name": "r²SCAN", "program": "dft", "known_error": "On alloys and other crystals with few anions or none in our tests, it missed measured formation enthalpies by 0.05 eV per atom and volumes by 1.5% on average. Its competing phases and elements may have used any of our builds. Put on one zero, their energies agreed within 0.13 meV per atom in nine of ten, but about one magnetic run in fifty ended in another state."}, "notes": ["A learned potential took the relaxation's first steps, and DFT finished it. No distortion of lower symmetry was looked for, except any that an order of spins or orbitals brings, so the crystal may be unstable against one.", "The values with spin–orbit coupling rest on a further run, with no atom moved. All the others leave it out.", "The hull is built from a list of measured and predicted phases of these elements, in the same method. Most of those were relaxed by a learned potential and then loosely by DFT, which in a few left the potential's cell as it was.", "In our tests the cohesive energies of 22 transition metals missed by 0.4 eV per atom on average, and a compound carries its elements' errors in proportion.", "The states at the Fermi level are averaged over about 0.1 eV.", "The formation energy is relative to fcc Sr (ferromagnetic in r²SCAN, unlike the real metal; the moments lower that metal by about 8 meV per Sr atom), hcp Mg, fcc Au and grey Sn.", "Our list of phases has no other structure of this formula, so none was compared.", "r²SCAN puts grey tin, the reference for Sn, about 0.1 eV per atom too far below white tin, the metal (against the real difference in Mehl et al., arXiv:2010.07168). So a metal's formation energy can be about 0.1 eV too high for each Sn atom, as our fit to measured intermetallics also finds, with a wide scatter. That changes its energy above the hull only where elemental Sn is a competing phase."], "values": {"formation_energy_eV_per_atom": -0.562, "energy_above_hull_meV_per_atom": 46, "cohesive_energy_eV_per_atom": 3.22, "band_gap_eV": 0.0, "states_at_fermi_level_per_eV_per_atom": 0.23, "unenhanced_sommerfeld_coefficient_mJ_per_K2_per_mol_of_atoms": 0.54, "density_g_per_cm3": 7.62, "volume_Å3_per_atom": 23.88, "magnetic_order": "none", "formation_energy_with_spin_orbit_eV_per_atom": -0.572, "band_gap_with_spin_orbit_eV": 0.0, "states_at_fermi_level_with_spin_orbit_per_eV_per_atom": 0.23, "dimensions_of_bonding": 3, "is_polar": false, "nearest_neighbours_Å": {"Au–Sn": 2.78, "Mg–Au": 2.81, "Sr–Sn": 3.43}, "neighbours": {"Sr": "6 Sn at 3.43 Å, 2 Mg at 3.70 Å and 6 Au at 3.93 Å", "Mg": "3 Au at 2.81 Å, 3 Mg at 3.09 Å, 4 Sn (1 at 3.10 and 3 at 3.11 Å) and 1 Sr at 3.70 Å [3 more Au at 3.58 Å]", "Au": "3 Sn at 2.78 Å, 3 Mg at 2.81 Å, 1 Au at 3.21 Å and 3 Sr at 3.93 Å [3 more Mg at 3.58 Å]", "Sn": "3 Au at 2.78 Å, 4 Mg (1 at 3.10 and 3 at 3.11 Å) and 3 Sr at 3.43 Å"}, "lowest_mixture_of_other_formulas": [{"formula": "MgAuSn", "space_group": "F-43m", "share_of_atoms": 0.367, "formation_energy_eV_per_atom": -0.473, "structure_is_from": "the Materials Project"}, {"formula": "SrAuSn", "space_group": "Pnma", "share_of_atoms": 0.245, "formation_energy_eV_per_atom": -0.815, "structure_is_from": "the Materials Project"}, {"formula": "Sr3Mg4Sn4", "space_group": "Immm", "share_of_atoms": 0.225, "formation_energy_eV_per_atom": -0.601, "structure_is_from": "Alexandria"}, {"formula": "MgAu", "space_group": "Pm-3m", "share_of_atoms": 0.163, "formation_energy_eV_per_atom": -0.61, "structure_is_from": "the Materials Project"}], "energy_above_that_mixture_meV_per_atom": 46}, "structure": {"cell": {"a": 4.648, "c": 26.812}, "sites": [["Sr", "3a", 0, 0, 0], ["Mg", "6c", 0, 0, 0.1381], ["Au", "6c", 0, 0, 0.4402], ["Sn", "6c", 0, 0, 0.2538]], "relaxed_in": "r²SCAN", "before_relaxation": {"source": "a calculated one from the Alexandria database", "space_group": "R-3m", "cell": {"a": 4.692, "c": 26.766}, "sites": [["Sr", "3a", 0, 0, 0], ["Mg", "6c", 0, 0, 0.138], ["Au", "6c", 0, 0, 0.4398], ["Sn", "6c", 0, 0, 0.2548]]}}, "notes_on_the_results": {"notes": ["No moments survive from a start with parallel spins.", "Its electrons could fill whole bands, but these overlap the next by at least 1.85 eV."]}, "run_times": {"relaxation_and_ground_state": ["The learned potential PET-MAD, first guess at the structure, which DFT may not use (7 atoms): 16 s on 4 vCPUs (AMD EPYC).", "r²SCAN single point, 4 runs (7 atoms): from 7 s (242 k-points, light settings) to 13 s (578 k-points) on 4 vCPUs (AMD EPYC), summing to 38 s.", "r²SCAN relaxation (7 atoms, 256 k-points, 6 steps): 17 s on 4 vCPUs (AMD EPYC).", "r²SCAN relaxation (7 atoms, 578 k-points, 5 steps): 11 s on 16 vCPUs (AMD EPYC).", "r²SCAN single point with band energies (7 atoms, 338 k-points, bands at 154 k-points): 24 s on 4 vCPUs (AMD EPYC).", "r²SCAN single point with density of states (7 atoms, 196 k-points, 1,568-point k-mesh for the density of states): 14 s on 4 vCPUs (AMD EPYC).", "r²SCAN+SOC single point with density of states (7 atoms, 196 k-points, 1,568-point k-mesh for the density of states): 18 s on 16 vCPUs (AMD EPYC).", "Together these used 15 vCPU-minutes."]}}